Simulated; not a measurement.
{"formula": "K2LiTlSb2", "space_group": "Ibam", "property": "plasma frequency and Fermi velocity", "method": {"name": "r²SCAN+rVV10", "program": "The DFT code and BoltzTraP2 26.3.1", "known_error": "In our tests on 28 metals, its plasma frequencies missed the measured ones by 13% in the median and were mostly too high, most of all in the magnets Fe and FeSn, at 1.7 and 2.6 times the measured."}, "notes": ["BoltzTraP2 interpolated the bands from 638 irreducible k-points. The sums over the Fermi surface are at 300 K, without spin–orbit coupling. The plasma frequency is Drude's, unscreened. All electrons are taken to have one mean free path λ, which isn't calculated. Correlations that make electrons heavier are left out."], "caution": "Some of these results are doubtful; see the notes after them.", "structure": {"cell": {"a": 6.767, "b": 16.208, "c": 7.001}, "sites": [["K", "8j", 0.2481, 0.3296, 0], ["Li", "4a", 0, 0, 0.25], ["Tl", "4b", 0.5, 0, 0.25], ["Sb", "8j", 0.2474, 0.1046, 0]], "relaxed_in": "r²SCAN+rVV10", "starting_structure": "a calculated one from the Alexandria database"}, "values": {"plasma_frequency_eV": 0.47, "rms_fermi_velocity_1e5_m_per_s": 1.91, "resistivity_times_mean_free_path_1e-16_ohm_m2": 466, "lowest_plasma_frequency_eV": 0.21, "highest_plasma_frequency_eV": 0.6, "resistivity_times_mean_free_path_along_best_axis_1e-16_ohm_m2": 309, "resistivity_times_mean_free_path_along_worst_axis_1e-16_ohm_m2": null}, "ground_state": {"method": "r²SCAN+rVV10", "program": "dft", "energy_above_hull_meV_per_atom": 0, "magnetic_order": "none"}, "notes_on_the_results": {"notes": ["The plasma frequency is 0.60 eV along a, 0.52 along c and 0.21 along b, with a root mean square of 0.47. On their own k-mesh, these sums have 0.075 states per eV and atom at the Fermi level.", "The resistivity times λ is 309 × 10⁻¹⁶ Ω m² along a, 375 along c and 1800 along b, with a harmonic mean of 466. A product of over 999 isn't given as a value, since it is only rough, and the k-mesh's noise can make it far too low.", "In this method it has few carriers, whose number rests on a slight overlap of the bands, so these figures are only rough.", "The remaining notes are on the crystal's structure and ground state.", "The ground state's bands, in r²SCAN+rVV10, touch or overlap only slightly, and that functional can close a real gap.", "Spin–orbit coupling takes the ground state's density of states at the Fermi level from 0.08 to 0.11 per eV per atom."]}, "run_times": {"this_property": ["r²SCAN+rVV10 single point with band energies, 7 runs (12 atoms, 120 k-points): from 6 s (bands at 40 k-points) to 31 s (bands at 638 k-points) on 16 vCPUs, summing to 2.2 min.", "BoltzTraP2, band interpolation and Boltzmann transport, 4 runs (12 atoms, 5 bands): from 2 s (40 irreducible k-points) to 3 s (638 irreducible k-points) on 4 vCPUs (Intel Xeon), summing to 9 s.", "Together these used 37 vCPU-minutes."]}}